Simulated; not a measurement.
{"material": "amorphous SiO₂/largely crystalline HfO₂ with an oxide layer of 50% Ga and 50% Li", "family": "dipole layers between amorphous silica and largely crystalline hafnia", "design": {"dopant": "Li", "codopant": "Ga", "share": 50}, "added_cations_1e14_per_cm2": {"Ga": 3.63, "Li": 3.63}, "method": "Learned potentials made this structure. NEP89 quenched the two films, and PET-MAD relaxed them, and then, with every mass set to 25 u, melted the middle of the stack at 5000 K, held it at 3200 K for 4.5 ps, cooled it to 1400 K in 9 ps and then to 100 K, and relaxed it. r²SCAN at 500 eV (PAW, Γ point, dipole correction) then relaxed it for up to 12 steps, towards 0.12 eV/Å. Atoms tagged 0 stayed where the potentials put them, and those tagged 2 moved as one body. The undoped stacks' and crystalline oxides' values were calculated beforehand in the DFT code, with the same PAW files. A threshold shift is the vacuum step of a blank, which is the same stack with a layer of HfO₂, less this stack's.", "check_against_measurements": "This method missed its check: for six elements, differences between mean shifts were 0.32 V off, where 0.25 was allowed and predicting no change gives 0.44. That supports a large change's direction, and not its size. The other quantities are unchecked. No measured shift was compared for Ga. No measured shift was compared for Li.", "limits": "There is no silicon channel, gate metal or fixed charge, and the layer was put at the interface by hand. The potentials have no explicit long-range electrostatics. PET-MAD's energies favour large dipoles more than r²SCAN's do, so it probably exaggerates differences between layers. The slab's free faces can set its gap. The melt's height is fixed by an assumed volume for each oxide, which the added thickness mostly repeats.", "note": "This is one small glass. Its step scatters from glass to glass by 0.6 to 1.2 V, depending on the layer, so only the mean of many is a prediction. A state's shares are as the DFT code divides it among the atoms, and another division would give other shares.", "zero_of_the_shifts": "The blank only adds HfO₂ to HfO₂, which should shift nothing, yet its vacuum step lies 0.26 ± 0.05 V from that of the stack with no layer, for an unknown cause. So the zero of these shifts is unsure by about that much, and those from the blank were mostly more negative than the measured ones.", "threshold_shift_of_all_cells_V": {"mean": -0.603, "standard_error": 0.082, "cells": 127, "mean_from_the_stack_with_no_layer": -0.336}, "r2SCAN": {"vacuum_step_hafnia_less_silica_eV": 0.336, "slab_gap_eV": 3.821, "highest_filled_state_shares": {"Si": 0.0, "O": 0.96, "Hf": 0.04, "Ga": 0.0, "Li": 0.0}, "lowest_empty_state_shares": {"Si": 0.25, "O": 0.67, "Hf": 0.03, "Ga": 0.03, "Li": 0.02}, "threshold_shift_V": -1.741, "largest_force_left_eV_per_angstrom": 0.096, "dopants": {"Ga": {"effective_coordination_number": 4.03, "oxygen_bond_angstrom": 1.864, "share_of_its_oxygens_on_Si": 0.2, "share_of_its_oxygens_on_Hf": 0.87}, "Li": {"effective_coordination_number": 3.46, "oxygen_bond_angstrom": 1.968, "share_of_its_oxygens_on_Si": 0.62, "share_of_its_oxygens_on_Hf": 0.54}}, "Si_O_Si_bridges": 44, "oxygens_on_one_Si": 8, "O_O_bonds": 0}, "structure_from_the_learned_potentials": {"cell_angstrom": [10.5, 10.5, 28.0], "elements": "Si O Si O O Si Si O Si O O O O Si O Si O O O O Si O Si O O Si Si Si O O O O Si O O Si O O O Si O O O Si O Si O O O O O O O Si Si O O O O O O O Si Si Si O Si O O Si O O O Hf O O O Hf Hf O Hf O O O O O O O O O O Hf O O O Hf O O O Hf O O O O O Hf O O O Hf O Hf O Hf Hf O Hf O O O O O Hf Hf O Hf Hf O O O Hf O Hf Hf O O Hf O O O Hf O Hf Hf O Ga Ga Ga O O Li O Li O O O Li O Li Ga", "tags": "0000110001101111111110100001111010101101010011010100110011100000000011001221112122121221222111111121221122212212212212111222111122122112212221111111111111111111", "positions_angstrom": [[4.75, 7.036, 8.703], [2.42, 5.132, 5.957], [0.911, 1.338, 6.222], [9.968, 1.146, 5.453], [7.588, 8.295, 14.875], [7.39, 5.708, 9.37], [4.015, 5.354, 6.334], [6.361, 6.863, 8.913], [9.177, 10.267, 5.886], [10.128, 8.412, 9.65], [4.861, 1.468, 12.011], [8.077, 5.046, 8.055], [2.87, 2.266, 16.651], [3.951, 0.896, 10.876], [6.561, 4.735, 10.393], [0.042, 8.474, 13.237], [2.376, 4.198, 10.761], [9.525, 4.833, 12.214], [4.401, 0.995, 9.316], [2.125, 8.698, 9.616], [1.398, 4.593, 9.507], [4.184, 5.686, 7.943], [3.168, 8.382, 10.853], [8.884, 2.545, 8.168], [4.571, 6.675, 5.546], [6.017, 2.934, 6.31], [1.333, 4.062, 6.55], [7.793, 1.067, 11.372], [10.032, 9.654, 14.203], [7.272, 6.201, 12.455], [3.86, 9.81, 11.144], [9.097, 10.41, 7.526], [9.926, 3.469, 11.422], [2.568, 8.235, 5.566], [0.655, 2.817, 12.221], [8.727, 3.839, 7.194], [8.514, 10.06, 11.259], [6.933, 1.097, 9.931], [7.56, 3.459, 6.105], [8.777, 6.21, 11.844], [10.188, 4.301, 6.557], [2.496, 1.623, 10.918], [1.618, 2.688, 5.716], [0.97, 7.788, 8.918], [1.241, 6.21, 9.228], [9.976, 9.646, 10.691], [4.386, 8.223, 7.642], [8.766, 2.371, 11.258], [6.209, 0.022, 7.561], [10.271, 0.553, 9.824], [0.701, 8.116, 7.384], [10.209, 9.089, 5.365], [10.456, 3.948, 9.938], [2.232, 2.965, 11.892], [6.171, 10.5, 5.931], [0.667, 1.459, 7.821], [8.621, 6.322, 10.237], [6.556, 3.714, 12.829], [4.191, 7.34, 10.148], [5.818, 1.536, 5.47], [7.659, 10.104, 5.356], [1.819, 3.884, 8.072], [4.148, 8.184, 6.02], [5.887, 1.155, 8.671], [1.2, 8.951, 6.08], [4.926, 4.071, 5.917], [9.696, 1.158, 8.412], [5.078, 9.391, 5.43], [7.091, 0.998, 12.799], [6.202, 5.02, 11.99], [1.77, 10.483, 6.091], [5.759, 2.565, 7.88], [1.847, 7.784, 19.044], [4.171, 2.508, 22.22], [0.171, 9.512, 20.632], [8.039, 0.346, 16.698], [5.349, 0.452, 14.963], [0.674, 5.779, 15.334], [6.837, 7.758, 21.117], [4.085, 4.661, 18.175], [4.174, 6.007, 22.219], [3.028, 0.759, 22.642], [9.385, 0.613, 18.984], [5.47, 7.756, 22.59], [8.956, 3.475, 17.874], [0.173, 6.01, 20.631], [5.422, 9.511, 20.633], [6.823, 8.073, 19.058], [0.218, 4.258, 22.586], [7.947, 2.508, 20.828], [7.95, 6.008, 20.826], [10.351, 2.2, 18.516], [4.157, 7.196, 17.827], [5.563, 8.566, 13.009], [6.734, 5.485, 16.641], [2.407, 5.915, 18.275], [0.532, 9.353, 11.9], [2.807, 7.713, 12.253], [8.278, 4.258, 22.639], [4.752, 5.543, 16.362], [5.419, 2.509, 20.633], [3.03, 7.759, 22.641], [4.017, 0.066, 17.809], [1.719, 4.09, 18.954], [0.168, 2.507, 20.629], [9.423, 2.507, 22.216], [3.027, 4.259, 22.644], [4.604, 3.88, 15.129], [5.469, 4.257, 22.589], [9.426, 9.507, 22.22], [0.251, 1.451, 16.639], [9.422, 6.007, 22.217], [0.221, 0.759, 22.589], [9.841, 10.301, 16.037], [1.586, 4.258, 21.116], [2.7, 9.509, 20.829], [5.65, 2.294, 13.813], [5.422, 6.008, 20.632], [6.082, 9.273, 17.012], [4.662, 7.103, 14.979], [2.643, 5.504, 16.236], [8.28, 0.76, 22.644], [4.173, 9.508, 22.218], [6.836, 0.758, 21.118], [5.406, 2.563, 17.804], [8.037, 9.686, 18.541], [5.817, 8.853, 15.02], [9.35, 7.573, 12.485], [2.697, 2.509, 20.831], [2.7, 6.007, 20.83], [3.61, 2.765, 18.55], [5.47, 0.76, 22.591], [1.586, 0.758, 21.114], [8.009, 4.045, 16.29], [1.123, 3.995, 14.763], [7.948, 9.509, 20.836], [1.588, 7.758, 21.115], [1.785, 1.243, 18.911], [8.279, 7.756, 22.643], [0.22, 7.76, 22.588], [6.836, 4.258, 21.115], [6.958, 2.515, 15.462], [4.932, 8.866, 18.586], [6.078, 1.0, 16.882], [1.303, 9.563, 16.666], [2.255, 0.538, 17.24], [4.354, 7.146, 13.09], [2.784, 3.411, 15.096], [0.827, 7.36, 14.094], [9.423, 8.69, 17.334], [1.698, 0.941, 9.352], [9.209, 5.359, 15.423], [7.462, 8.101, 13.021], [0.616, 6.448, 17.258], [6.581, 0.471, 18.945], [4.751, 5.571, 12.316], [5.588, 10.251, 12.428], [3.138, 2.914, 13.219], [8.127, 6.947, 16.015], [0.643, 8.221, 17.779]]}, "structure_after_r2SCAN": {"cell_angstrom": [10.5, 10.5, 28.0], "elements": "Si O Si O O Si Si O Si O O O O Si O Si O O O O Si O Si O O Si Si Si O O O O Si O O Si O O O Si O O O Si O Si O O O O O O O Si Si O O O O O O O Si Si Si O Si O O Si O O O Hf O O O Hf Hf O Hf O O O O O O O O O O Hf O O O Hf O O O Hf O O O O O Hf O O O Hf O Hf O Hf Hf O Hf O O O O O Hf Hf O Hf Hf O O O Hf O Hf Hf O O Hf O O O Hf O Hf Hf O Ga Ga Ga O O Li O Li O O O Li O Li Ga", "tags": "0000110001101111111110100001111010101101010011010100110011100000000011001221112122121221222111111121221122212212212212111222111122122112212221111111111111111111", "positions_angstrom": [[4.75, 7.036, 8.703], [2.42, 5.132, 5.957], [0.911, 1.338, 6.222], [9.968, 1.146, 5.453], [7.326, 8.34, 14.803], [7.368, 5.687, 9.362], [4.015, 5.354, 6.334], [6.361, 6.863, 8.913], [9.177, 10.267, 5.886], [10.11, 8.395, 9.635], [4.815, 1.596, 11.801], [8.077, 5.046, 8.055], [2.406, 2.317, 16.498], [3.884, 0.919, 10.756], [6.527, 4.695, 10.352], [-0.146, 8.538, 13.195], [2.318, 4.192, 10.754], [9.461, 4.822, 12.19], [4.372, 0.909, 9.213], [2.106, 8.751, 9.568], [1.356, 4.59, 9.499], [4.184, 5.686, 7.943], [3.126, 8.419, 10.827], [8.884, 2.545, 8.168], [4.571, 6.675, 5.546], [6.017, 2.934, 6.31], [1.333, 4.062, 6.55], [7.7, 1.057, 11.382], [9.708, 9.716, 14.058], [7.169, 6.167, 12.408], [3.745, 9.867, 11.166], [9.097, 10.41, 7.526], [9.851, 3.454, 11.388], [2.568, 8.235, 5.566], [0.578, 2.726, 12.11], [8.727, 3.839, 7.194], [8.437, 10.057, 11.203], [6.916, 1.112, 9.902], [7.56, 3.459, 6.105], [8.686, 6.193, 11.834], [10.188, 4.301, 6.557], [2.419, 1.62, 10.762], [1.618, 2.688, 5.716], [0.97, 7.788, 8.918], [1.247, 6.214, 9.216], [9.898, 9.638, 10.662], [4.386, 8.223, 7.642], [8.678, 2.369, 11.25], [6.209, 0.022, 7.561], [10.245, 0.536, 9.812], [0.701, 8.116, 7.384], [10.209, 9.089, 5.365], [10.397, 3.974, 9.911], [2.149, 2.905, 11.806], [6.171, 10.5, 5.931], [0.667, 1.459, 7.821], [8.582, 6.31, 10.228], [6.434, 3.707, 12.834], [4.185, 7.412, 10.125], [5.818, 1.536, 5.47], [7.659, 10.104, 5.356], [1.819, 3.884, 8.072], [4.148, 8.184, 6.02], [5.887, 1.155, 8.671], [1.2, 8.951, 6.08], [4.926, 4.071, 5.917], [9.696, 1.158, 8.412], [5.078, 9.391, 5.43], [6.939, 0.962, 12.764], [6.114, 4.979, 11.939], [1.77, 10.483, 6.091], [5.759, 2.565, 7.88], [1.34, 7.8, 18.851], [3.584, 2.53, 22.013], [-0.416, 9.533, 20.424], [7.527, 0.318, 16.52], [4.989, 0.469, 14.71], [0.352, 5.778, 15.115], [6.25, 7.78, 20.91], [3.612, 4.674, 18.105], [3.587, 6.028, 22.012], [2.441, 0.78, 22.434], [8.909, 0.657, 18.718], [4.883, 7.778, 22.382], [8.499, 3.562, 17.692], [-0.414, 6.032, 20.424], [4.835, 9.532, 20.426], [6.28, 8.097, 18.851], [-0.369, 4.279, 22.379], [7.36, 2.53, 20.621], [7.363, 6.03, 20.619], [9.882, 2.261, 18.294], [3.664, 7.194, 17.651], [5.386, 8.508, 12.841], [6.364, 5.513, 16.511], [1.918, 5.915, 18.133], [0.444, 9.367, 11.878], [2.672, 7.671, 12.15], [7.691, 4.28, 22.432], [4.376, 5.584, 16.324], [4.832, 2.531, 20.426], [2.442, 7.781, 22.434], [3.521, 0.098, 17.604], [1.171, 4.096, 18.745], [-0.419, 2.529, 20.421], [8.836, 2.529, 22.009], [2.44, 4.28, 22.437], [4.288, 3.944, 15.025], [4.882, 4.279, 22.382], [8.839, 9.529, 22.012], [-0.28, 1.546, 16.39], [8.835, 6.029, 22.009], [-0.366, 0.781, 22.381], [9.35, 10.355, 15.877], [0.999, 4.28, 20.908], [2.112, 9.531, 20.622], [5.279, 2.374, 13.718], [4.835, 6.029, 20.425], [5.549, 9.295, 16.819], [4.392, 7.098, 14.869], [2.253, 5.412, 16.097], [7.693, 0.782, 22.436], [3.586, 9.53, 22.011], [6.249, 0.78, 20.911], [4.903, 2.581, 17.638], [7.561, 9.699, 18.372], [5.539, 8.869, 14.858], [9.212, 7.585, 12.44], [2.11, 2.531, 20.623], [2.113, 6.029, 20.622], [3.142, 2.777, 18.442], [4.882, 0.782, 22.383], [0.999, 0.779, 20.907], [7.622, 4.091, 16.074], [0.912, 4.092, 14.364], [7.361, 9.53, 20.628], [1.001, 7.78, 20.908], [1.283, 1.278, 18.702], [7.692, 7.777, 22.436], [-0.367, 7.781, 22.38], [6.248, 4.28, 20.908], [6.538, 2.526, 15.38], [4.412, 8.895, 18.388], [5.594, 1.028, 16.716], [0.785, 9.64, 16.518], [1.784, 0.591, 17.04], [4.201, 7.062, 12.992], [2.47, 3.488, 15.005], [0.66, 7.461, 14.062], [8.936, 8.681, 17.166], [1.648, 0.699, 9.317], [8.888, 5.349, 15.204], [7.291, 8.107, 12.949], [0.216, 6.47, 17.021], [6.07, 0.47, 18.743], [4.639, 5.516, 12.18], [5.407, 10.306, 12.442], [3.037, 2.793, 13.146], [7.864, 7.011, 15.998], [0.166, 8.237, 17.566]]}, "run_times": ["melt and quench of 2 cells with the learned potential PET-MAD, 64 runs (160 atoms): 3,092 to 6,317 s each on 4 vCPUs (AMD EPYC, Intel Xeon).", "r²SCAN relaxation, 128 runs (160 atoms): 94 to 675 s each on 16 vCPUs (AMD EPYC, Intel Xeon).", "HSE06 single point, 4 runs (160 atoms): 408 to 799 s each on 16 vCPUs (AMD EPYC, Intel Xeon)."]}